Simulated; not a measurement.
{"formula": "Rb7NaSi8", "space_group": "Pa-3", "property": "band gap", "method": {"name": "HSE06, without phonons or spin–orbit coupling, but for the values that name the coupling", "program": "dft", "known_error": "In our tests on 150 semiconductors to which it gave 1 to 4 eV, HSE06 missed the measured gap by 0.3 eV on average, and was up to about 1 eV too narrow in ionic ones."}, "notes": ["HSE06's band edges were sought on its k-mesh, at points where the ground state's bands lie at or near their edges, and where its own levels pointed to a narrower gap. So a place that symmetry doesn't fix is usually taken from those bands, and is only rough.", "Coordinates of k are in the reciprocal axes of the conventional cell."], "values": {"band_gap_eV": 2.31, "gap_type": "indirect", "valence_top_at": "near k = (0.33, 0, 0)", "conduction_bottom_at": "R", "least_direct_gap_eV": 2.34, "least_direct_gap_at": "near k = (0.33, 0.33, 0.33)", "band_gap_with_spin_orbit_eV": 2.31}, "structure": {"cell": {"a": 13.074}, "sites": [["Rb", "4a", 0, 0, 0], ["Rb", "24d", 0.042, 0.2254, 0.3132], ["Na", "4b", 0.5, 0.5, 0.5], ["Si", "8c", 0.3017, 0.3017, 0.3017], ["Si", "24d", 0.0616, 0.7013, 0.9231]], "relaxed_in": "r²SCAN", "starting_structure": "a calculated one from the Materials Project"}, "ground_state": {"method": "r²SCAN", "program": "dft", "energy_above_hull_meV_per_atom": 0, "band_gap_eV": 2.07, "magnetic_order": "none"}, "notes_on_the_results": {"notes": ["Spin–orbit coupling doesn't change the gap in r²SCAN on this structure, and so is taken not to change HSE06's."]}, "run_times": {"this_property": ["HSE06 single point with band energies (64 atoms, 4 k-points, bands at 3 k-points): 70 s on 32 vCPUs (Intel Xeon).", "r²SCAN+SOC single point with band energies (64 atoms, 4 k-points, with a search for the band edges over many further k-points): 68 s on 16 vCPUs (AMD EPYC).", "Together these used 55 vCPU-minutes.", "Of these, the runs added for a study of the band edges with spin–orbit coupling (methods run: r²SCAN+SOC) used 18 vCPU-minutes.", "A calculation may also rest on runs that weren't added for it."]}}